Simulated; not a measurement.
{"formula": "Nb2CTeSe", "space_group": "P3m1", "property": "electric field gradients and quadrupole couplings", "method": {"name": "r²SCAN+rVV10", "program": "dft", "known_error": "In our tests on 74 crystals, 83 quadrupole couplings of various elements lay typically 10% from the measured ones, and within 25% four times in five, though small ones can be far off."}, "notes": ["The gradients are for atoms at rest. Vzz is the tensor's principal value of largest size. A coupling is the size of eQVzz/h, for the isotope's tabulated quadrupole moment Q (Stone, IAEA, INDC(NDS)-0833, 2021). A site's number counts its element's sites in the structure's order.", "Spin–orbit coupling is left out, which can move the gradients at and beside Te. In our tests it moved some heavy elements' by next to nothing, and Bi's in Bi₂Se₃ by over half."], "caution": "Some of these results are doubtful; see the notes after them.", "structure": {"cell": {"a": 3.366, "c": 9.425}, "sites": [["Nb", "1a", 0, 0, 0], ["Nb", "1b", "1/3", "2/3", 0.2412], ["C", "1c", "2/3", "1/3", 0.1241], ["Te", "1a", 0, 0, 0.4612], ["Se", "1b", "1/3", "2/3", 0.8139]], "relaxed_in": "r²SCAN+rVV10", "starting_structure": "a calculated one from the Open Quantum Materials Database"}, "values": {"sites": {"Nb1": {"Vzz_1e21_V_per_m2": -3.21, "asymmetry": 0.0, "Vzz_axis": "along c", "isotope": "93Nb", "quadrupole_coupling_size_MHz": 24.8, "highest_NQR_line_MHz": 4.14}, "Nb2": {"Vzz_1e21_V_per_m2": -0.02}, "C": {"Vzz_1e21_V_per_m2": 0.21, "asymmetry": 0.0}, "Te": {"Vzz_1e21_V_per_m2": -21.3, "asymmetry": 0.0}, "Se": {"Vzz_1e21_V_per_m2": -6.43, "asymmetry": 0.0}}}, "ground_state": {"method": "r²SCAN+rVV10", "program": "dft", "energy_above_hull_meV_per_atom": 0, "magnetic_order": "none"}, "notes_on_the_results": {"notes": ["At Nb2, a coarser mesh of k-points changes the gradient by 61%.", "By Löwdin's projections, Nb1's d orbitals hold 4.02 electrons, and dxy + dx²−y² − (dxz + dyz)/2 − dz² is −0.06, with z along the axis of Vzz; Nb2's d orbitals hold 4.17 electrons, and dxy + dx²−y² − (dxz + dyz)/2 − dz² is −0.02, with z along the axis of Vzz. These counts move charge from anions to cations, so they compare only between sites with like neighbours, and to about 0.03 electron. A positive imbalance makes Vzz more positive, but uneven p orbitals, which aren't counted, often outweigh it.", "At C, Te and Se, a coarser mesh of k-points may change the gradient by up to a quarter, or by 0.04 × 10²¹ V/m² where it is small.", "At Nb2 the asymmetry comes out as 0.00, with Vzz along c, and 93Nb's coupling and highest NQR line as 0.176 and 0.029 MHz. Only Vzz is given as a value, and it shows only that the gradient is near zero, since in a metal so small a one may be mostly the k-mesh's noise."]}, "run_times": {"this_property": ["r²SCAN+rVV10 single point with electric field gradients, 2 runs (5 atoms): 11 s (2,541 k-points) and 16 s (4,608 k-points) on 16 vCPUs (AMD EPYC).", "r²SCAN+rVV10 single point (5 atoms, 1,125 k-points): 25 s on 4 vCPUs (AMD EPYC).", "Together these used 8.9 vCPU-minutes."]}}